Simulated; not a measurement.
{"formula": "Ca2RuSnN", "space_group": "P4/mmm", "property": "magnetic ground state among collinear orders", "method": {"name": "r²SCAN", "program": "dft", "known_error": "On metals with no moment on V to Ni or in an f shell in our tests, it told rightly whether a magnet has a net moment or is an antiferromagnet in 4 of 7, gave moments to 7 of 18 that have no magnetic order, and made weak magnets' moments several times too large. Its competing phases and elements may have used any of our builds. Put on one zero, their energies agreed within 0.13 meV per atom in nine of ten, but about one magnetic run in fifty ended in another state."}, "notes": ["The moments are spins alone, and a site's is that within a sphere whose radius is about 0.4 of its atom's shortest bond.", "The values with spin–orbit coupling rest on a further run, with no atom moved and the spins started along c. All the others leave it out.", "The magnetic orders were compared without spin–orbit coupling, which is strong on Ru, and can change which is lowest."], "caution": "Some of these results are doubtful; see the notes after them.", "values": {"magnetic_order": "antiferromagnetic", "kind_of_order_is_decided_in_this_method": true, "net_moment_μB_per_formula_unit": 0.0, "site_moments_μB": {"Ru": [0.51, -0.51]}, "with_spin_orbit": {"sizes_of_spin_moments_μB": {"Ru": 0.3}}, "without_it_on_the_same_k_points": {"sizes_of_spin_moments_μB": {"Ru": 0.3}}, "list_of_orders": [{"order": "the ground state's order (spins opposed in all of the Ru–Ru pairs at 3.82 Å and half at 5.07 Å)", "energy_meV_per_magnetic_atom": -3.1}, {"order": "no moments", "energy_meV_per_magnetic_atom": 0}]}, "structure": {"cell": {"a": 5.056, "c": 3.848}, "sites": [["Ca", "2e", 0, 0.5, 0.5], ["Ru", "1a", 0, 0, 0], ["Sn", "1c", 0.5, 0.5, 0], ["N", "1b", 0, 0, 0.5]], "relaxed_in": "r²SCAN", "starting_structure": "a calculated one from the Alexandria database"}, "ground_state": {"method": "r²SCAN", "program": "dft", "energy_above_hull_meV_per_atom": 121}, "notes_on_the_results": {"notes": ["By their coarse meshes of k-points, the list's energies can be several meV off.", "Spins are opposed in all of the Ru–Ru pairs at 3.85 Å and in half at 5.06 Å. The spins form alternating (101) layers, 3.1 Å apart. The pairs that N bridges at over 140° are Ru–N–Ru at 3.85 Å (180°), all opposed. Only some starts reach its moments, and DFT often gives such a metal moments that the real one lacks, so this one's may not be real.", "This is the lowest state found from nine collinear starts. The list's distances and energies, per Ru, are from rougher runs with fewer k-points, on the structure relaxed from parallel spins. With the two compared states relaxed and with the full k-points, this state lies 5.1 meV per Ru below the state without moments."]}}